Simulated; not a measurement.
{"formula": "Sm3Ir", "space_group": "Pnma", "property": "phonon-limited electrical resistivity", "method": {"name": "An attempt at harmonic phonons and their coupling to the electrons by linear response in r²SCAN, without spin–orbit coupling", "program": "our DFT code", "known_error": "In our tests, several metals that have been made had an imaginary phonon in PBEsol, and of the 48 that didn't, three had one in r²SCAN."}, "notes": ["The run wasn't on the structure given, but on the one to which it relaxes again in r²SCAN without moments.", "The remaining notes are on the crystal's structure and ground state.", "Sm is calculated as trivalent, with its 4f electrons held in the core, so their moment and levels are left out. Its PAW file is pslibrary's, regenerated with an added f projector that was set by agreement with VASP.", "The ground state's values with spin–orbit coupling are our DFT code's without it, plus the changes that VASP finds in r²SCAN, since our DFT code can't add it with our PAW files that hold 4f electrons in the core."], "caution": "The crystal's structure or ground state is in some doubt; see the notes after the results.", "structure": {"cell": {"a": 7.28, "b": 9.674, "c": 6.478}, "sites": [["Sm", "4c", 0.0377, 0.25, 0.1402], ["Sm", "8d", 0.1724, 0.0655, 0.6755], ["Ir", "4c", 0.3815, 0.25, 0.9454]], "relaxed_in": "r²SCAN", "starting_structure": "a calculated one from the Materials Project"}, "values": {"resistivity_300K_microohm_cm": null}, "ground_state": {"method": "r²SCAN", "program": "our DFT code", "energy_above_hull_meV_per_atom": 0, "magnetic_order_without_4f_moments": "ferromagnetic", "kind_of_order_is_decided_in_this_method": false}, "notes_on_the_results": {"notes": ["No value is given. The ground state has moments, which a run in PBEsol didn't keep, and this calculation is of the crystal without them.", "Its phonons are real at the calculated wavevectors but come out imaginary between them, as they do in a crystal that is nearly unstable, or on a mesh that is too coarse. One such is 0.8i meV, which may be a real instability or the interpolation's fault. There were 2 runs, in which the phonons' mesh, the k-points and the Fermi surface's mesh stood for supercells of the following widths. At 12, 36 and 97 Å, some phonons came out imaginary between the calculated wavevectors. At 16, 32 and 97 Å, the same happened. No larger mesh was tried, by our limits on a calculation's memory and time.", "The remaining notes are on the crystal's structure and ground state.", "DFT often gives a metal weak moments, outside its 4f shells, that the real one lacks, so this one's may not be real. In the real crystal, ordered 4f spins can induce such weak moments, and set their order."]}, "run_times": {"this_property": ["Our DFT code, r²SCAN single point (16 atoms, 24 k-points): 20 s on 4 vCPUs (Intel Xeon).", "Our DFT code, r²SCAN single point (16 atoms, 200 k-points): 24 s on 16 vCPUs (Intel Xeon).", "Our DFT code, r²SCAN relaxation (16 atoms, 90 k-points, 5 steps): 31 s on 16 vCPUs (Intel Xeon).", "Our DFT code, r²SCAN DFPT electron–phonon coupling with its ground state, Boltzmann resistivity and Eliashberg equations, completed despite an imaginary phonon, 2 runs (16 atoms): 1.8 h (64 k-points, 8-point q-mesh, 1,728-point fine k- and q-mesh) and 4.1 h (108 k-points, 4-point q-mesh, 2,048-point fine k- and q-mesh) on 60 vCPUs (Intel Xeon).", "Together these used 352 vCPU-hours."]}}